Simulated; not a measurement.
{"formula": "Ni4PtZn5", "space_group": "P4/mmm", "property": "plasma frequency and Fermi velocity", "method": {"name": "r²SCAN", "program": "The DFT code and BoltzTraP2 26.3.1", "known_error": "In our tests on 28 metals, its plasma frequencies missed the measured ones by 13% in the median and were mostly too high, most of all in the magnets Fe and FeSn, at 1.7 and 2.6 times the measured."}, "notes": ["BoltzTraP2 interpolated the bands from 429 irreducible k-points. The sums over the Fermi surface are at 300 K, without spin–orbit coupling. The plasma frequency is Drude's, unscreened. All electrons are taken to have one mean free path λ, which isn't calculated. Correlations that make electrons heavier are left out."], "values": {"plasma_frequency_eV": 6.04, "rms_fermi_velocity_1e5_m_per_s": 7.97, "resistivity_times_mean_free_path_1e-16_ohm_m2": 11.4, "lowest_plasma_frequency_eV": 5.6, "highest_plasma_frequency_eV": 6.82, "resistivity_times_mean_free_path_along_best_axis_1e-16_ohm_m2": 8.8, "resistivity_times_mean_free_path_along_worst_axis_1e-16_ohm_m2": 13.3}, "structure": {"cell": {"a": 2.76, "c": 15.902}, "sites": [["Ni", "2g", 0, 0, 0.212], ["Ni", "2g", 0, 0, 0.404], ["Pt", "1a", 0, 0, 0], ["Zn", "1d", 0.5, 0.5, 0.5], ["Zn", "2h", 0.5, 0.5, 0.1137], ["Zn", "2h", 0.5, 0.5, 0.3076]], "relaxed_in": "r²SCAN", "starting_structure": "a calculated one from the Alexandria database"}, "ground_state": {"method": "r²SCAN", "program": "dft", "energy_above_hull_meV_per_atom": 17, "magnetic_order": "none"}, "notes_on_the_results": {"notes": ["The plasma frequency is 5.60 eV in the ab plane and 6.82 along c, with a root mean square of 6.04. On their own k-mesh, these sums have 0.27 states per eV and atom at the Fermi level.", "The resistivity times λ is 13.3 × 10⁻¹⁶ Ω m² in the ab plane and 8.80 along c, with a harmonic mean of 11.4."]}, "run_times": {"this_property": ["r²SCAN single point with band energies (10 atoms, 392 k-points, bands at 77 k-points): 21 s on 4 vCPUs (AMD EPYC).", "r²SCAN single point with band energies, 4 runs (10 atoms, 392 k-points): from 12 s (bands at 180 k-points) to 19 s (bands at 320 k-points) on 16 vCPUs (AMD EPYC), summing to 62 s.", "BoltzTraP2, band interpolation and Boltzmann transport, 3 runs (10 atoms, 14 bands): from 15 s (77 irreducible k-points) to 16 s (180 irreducible k-points) on 4 vCPUs (Intel Xeon), summing to 46 s.", "Together these used 21 vCPU-minutes."]}}